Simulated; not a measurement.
{"formula": "Nb2NiB2", "space_group": "Cmmm", "property": "relaxed structure and formation energy", "method": {"name": "r²SCAN", "program": "dft", "known_error": "On magnetic metals in our tests, it missed measured formation enthalpies by 0.08 eV per atom and volumes by 2% on average. Its competing phases and elements may have used any of our builds. Put on one zero, their energies agreed within 0.13 meV per atom in nine of ten, but about one magnetic run in fifty ended in another state."}, "notes": ["A learned potential took the relaxation's first steps, and DFT finished it. No distortion of lower symmetry was looked for, except any that an order of spins or orbitals brings, so the crystal may be unstable against one.", "The hull is built from a list of measured and predicted phases of these elements, in the same method. Most of those were relaxed by a learned potential and then loosely by DFT, which in a few left the potential's cell as it was.", "In our tests the cohesive energies of 22 transition metals missed by 0.4 eV per atom on average, and a compound carries its elements' errors in proportion.", "The states at the Fermi level are averaged over about 0.1 eV.", "The formation energy is relative to bcc Nb, ferromagnetic fcc Ni and α-rhombohedral B.", "Our list of phases has no other structure of this formula, so none was compared."], "caution": "Some of these results are doubtful; see the notes after them.", "values": {"formation_energy_eV_per_atom": -0.637, "energy_above_hull_meV_per_atom": 77, "cohesive_energy_eV_per_atom": 6.62, "band_gap_eV": 0.0, "states_at_fermi_level_per_eV_per_atom": 0.49, "unenhanced_sommerfeld_coefficient_mJ_per_K2_per_mol_of_atoms": 1.14, "density_g_per_cm3": 7.84, "volume_Å3_per_atom": 11.28, "magnetic_order": "antiferromagnetic", "kind_of_order_is_decided_in_this_method": false, "net_moment_μB_per_formula_unit": 0.0, "dimensions_of_bonding": 3, "is_polar": false, "nearest_neighbours_Å": {"B–B": 1.8, "Ni–B": 2.31, "Nb–B": 2.39}, "neighbours": {"Nb": "6 B (4 at 2.39 and 2 at 2.41 Å), 4 Ni at 2.71 Å and 7 Nb at 2.98 to 3.31 Å", "Ni": "2 B at 2.31 Å (180° apart) and 8 Nb at 2.71 Å", "B": "2 B at 1.80 Å (117° apart), 1 Ni at 2.31 Å and 6 Nb (4 at 2.39 and 2 at 2.41 Å)"}, "shortest_distances_of_other_pairs_Å": {"Ni–Ni": 3.06}, "lowest_mixture_of_other_formulas": [{"formula": "NbNiB", "space_group": "Pnma", "share_of_atoms": 0.6, "formation_energy_eV_per_atom": -0.622, "structure_is_from": "our own calculations"}, {"formula": "NbB", "space_group": "Cmcm", "share_of_atoms": 0.4, "formation_energy_eV_per_atom": -0.851, "structure_is_from": "the Materials Project"}], "energy_above_that_mixture_meV_per_atom": 77}, "structure": {"cell": {"a": 3.06, "b": 11.131, "c": 3.311}, "sites": [["Nb", "4i", 0, 0.1351, 0], ["Ni", "2c", 0.5, 0, 0.5], ["B", "4j", 0, 0.2924, 0.5]], "relaxed_in": "r²SCAN", "before_relaxation": {"source": "a calculated one from the Open Quantum Materials Database", "space_group": "Cmmm", "cell": {"a": 3.071, "b": 11.248, "c": 3.322}, "sites": [["Nb", "4i", 0, 0.1352, 0], ["Ni", "2c", 0.5, 0, 0.5], ["B", "4j", 0, 0.2914, 0.5]]}}, "notes_on_the_results": {"notes": ["The magnetic order is undecided, since the lowest states are too close to rank with confidence. Only some starts reach its moments, and DFT often gives such a metal moments that the real one lacks, so this one's may not be real."]}, "run_times": {"relaxation_and_ground_state": ["The learned potential PET-OMat, first guess at the structure, which DFT may not use (5 atoms): 7 s on 4 vCPUs (Intel Xeon).", "r²SCAN single point, 9 runs: from 6 s (5 atoms, 576 k-points, light settings) to 13 s (10 atoms, 288 k-points, spin-polarised, light settings) on 4 vCPUs (AMD EPYC), summing to 84 s.", "r²SCAN single point, 3 runs (10 atoms, spin-polarised): from 8 s (288 k-points, light settings) to 18 s (864 k-points) on 16 vCPUs (AMD EPYC), summing to 37 s.", "r²SCAN relaxation, 4 runs: from 10 s to 34 s (both of those: 5 atoms, 672 k-points, spin-polarised, 7 steps) on 16 vCPUs (AMD EPYC), summing to 79 s.", "r²SCAN single point with band energies (10 atoms, 864 k-points, bands at 517 k-points, spin-polarised): 35 s on 16 vCPUs (AMD EPYC).", "Together these used 46 vCPU-minutes."]}}